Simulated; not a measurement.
{"formula": "C4H12Cl4FeP", "space_group": "P6_3mc", "property": "magnetic ground state among collinear orders", "method": {"name": "r²SCAN+rVV10", "program": "dft", "known_error": "On insulators without a U in our tests, it told rightly whether a magnet has a net moment or is an antiferromagnet in 124 of 135, missed measured ordered moments by 0.4 μB on average, and gave an order to 9 of 22 that really have none. Its competing phases and elements may have used any of our builds. Put on one zero, their energies agreed within 0.13 meV per atom in nine of ten, but about one magnetic run in fifty ended in another state."}, "notes": ["The moments are spins alone, and a site's is that within a sphere whose radius is about 0.4 of its atom's shortest bond.", "A label such as Cl1 counts that element's sites, in the structure's order.", "Without a U, the gap in r²SCAN+rVV10 of a compound with moments on an open d shell can be several times too narrow."], "caution": "Some of these results are doubtful; see the notes after them.", "values": {"magnetic_order": "antiferromagnetic", "kind_of_order_is_decided_in_this_method": true, "net_moment_μB_per_formula_unit": 0.0, "site_moments_μB": {"Fe": [3.78, -3.78], "Cl1": [0.17, -0.17], "Cl2": [0.16, -0.16]}, "list_of_orders": [{"order": "the ground state's order (spins opposed in none of the Fe–Fe pairs at 6.06 Å and 2/3 at 7.47 Å)", "energy_meV_per_magnetic_atom": -3.1}, {"order": "spins opposed in half of the Fe–Fe pairs at 6.06 Å and 2/3 at 7.47 Å", "energy_meV_per_magnetic_atom": -2.6}, {"order": "spins opposed in all of the Fe–Fe pairs at 6.06 Å and 2/3 at 7.47 Å", "energy_meV_per_magnetic_atom": -2.0}, {"order": "parallel spins", "energy_meV_per_magnetic_atom": 0}]}, "structure": {"cell": {"a": 7.472, "c": 12.114}, "sites": [["Fe", "2a", 0, 0, -0.0035], ["C", "2b", "1/3", "2/3", 0.0951], ["C", "6c", 0.4635, 0.5365, 0.2914], ["P", "2b", "1/3", "2/3", 0.2425], ["H", "6c", 0.2537, 0.7463, 0.0658], ["H", "6c", 0.4632, 0.5368, 0.3814], ["H", "12d", -0.0051, 0.3779, 0.2608], ["Cl", "2a", 0, 0, 0.3148], ["Cl", "6c", 0.1611, 0.8389, 0.5542]], "relaxed_in": "r²SCAN+rVV10", "starting_structure": "a calculated one from the Materials Project"}, "ground_state": {"method": "r²SCAN+rVV10", "program": "dft", "energy_above_hull_meV_per_atom": 0}, "notes_on_the_results": {"notes": ["By their coarse meshes of k-points, the list's energies can be several meV off.", "Spins are parallel out to 6.06 Å, and opposed in 2/3 of the Fe–Fe pairs at 7.47 Å and in 2/3 at 9.62 Å. The spins form alternating (100) layers, 6.5 Å apart. With its spins parallel, the net moment is 5.00 μB per formula unit, which counts the spin outside the spheres too.", "This is the lowest state found from 12 collinear starts. The list's distances and energies, per Fe, are from rougher runs with fewer k-points, on the structure relaxed from parallel spins. With the full k-points, and relaxed only where that promised a gain, this state lies 3.1 meV per Fe below parallel spins. Relaxing this order promised next to no gain, so its structure is the one to which the parallel start relaxed. The list leaves out further states, from +0.5 up."]}}